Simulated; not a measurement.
{"formula": "CoSi", "space_group": "P2_1/c", "property": "electric field gradients and quadrupole couplings", "method": {"name": "r²SCAN", "program": "dft", "known_error": "In our tests on 74 crystals, 83 quadrupole couplings of various elements lay typically 10% from the measured ones, and within 25% four times in five, though small ones can be far off."}, "notes": ["The gradients are for atoms at rest. Vzz is the tensor's principal value of largest size. A coupling is the size of eQVzz/h, for the isotope's tabulated quadrupole moment Q (Stone, IAEA, INDC(NDS)-0833, 2021).", "The remaining notes are on the crystal's structure and ground state.", "r²SCAN puts the magnetic metals Cr, Fe and Co too low in energy beside many of their compounds, so one that has been made can seem unstable, most of all where that element is among its competing phases."], "caution": "Some of these results are doubtful; see the notes after them.", "values": {"sites": {"Co": {"Vzz_1e21_V_per_m2": -1.78, "asymmetry": 0.1, "Vzz_axis": "towards a neighbouring Si", "isotope": "59Co", "quadrupole_coupling_size_MHz": 18.1, "highest_NQR_line_MHz": 3.87}, "Si": {"Vzz_1e21_V_per_m2": 2.39, "asymmetry": 0.62}}}, "structure": {"cell": {"a": 4.317, "b": 4.336, "c": 5.139, "beta": 118.69}, "sites": [["Co", "4e", 0.1969, 0.1482, 0.3987], ["Si", "4e", 0.3041, 0.6496, 0.5848]], "relaxed_in": "r²SCAN", "starting_structure": "a calculated one from the Alexandria database"}, "ground_state": {"method": "r²SCAN", "program": "dft", "energy_above_hull_meV_per_atom": 29, "magnetic_order": "none"}, "notes_on_the_results": {"notes": ["Among the atoms of Co, Vzz lies along 2 different directions.", "By Löwdin's projections, Co's d orbitals hold 8.09 electrons, and dxy + dx²−y² − (dxz + dyz)/2 − dz² is −0.02, with z along the axis of Vzz. These counts move charge from anions to cations, so they compare only between sites with like neighbours, and to about 0.03 electron. A positive imbalance makes Vzz more positive, but uneven p orbitals, which aren't counted, often outweigh it.", "At Si, a coarser mesh of k-points may change the gradient by up to a quarter, or by 0.04 × 10²¹ V/m² where it is small.", "The remaining notes are on the crystal's structure and ground state.", "The crystal lies 29 meV per atom above another structure of this formula, a measured one (COD 1010036) in space group P2_13."]}, "run_times": {"this_property": ["r²SCAN single point with electric field gradients, 2 runs (8 atoms): 13 s (2,288 k-points) and 26 s (4,680 k-points) on 16 vCPUs (AMD EPYC).", "r²SCAN single point (8 atoms, 1,080 k-points): 11 s on 16 vCPUs (AMD EPYC).", "Together these used 13 vCPU-minutes."]}}